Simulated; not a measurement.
{"series": "In adatoms on faces of Ta", "what_changes": "the face", "about": "These values are gathered from the members' own records, and the series may have further members that aren't given here. A pair of members is compared in the methods that have both. The methods disagree on it if two put it in opposite orders, each by more than any stated margin, and it's otherwise too close to tell if one is within that margin. Signs are counted likewise. A percentage is null where the mean size is within the margin. Agreement between methods doesn't show that they're right.", "quantities": [{"quantity": "barrier for hopping, in the easiest direction, in eV", "methods_and_checks": ["Plane-wave PAW in the DFT code. Sites and paths were searched on a learned potential that was corrected to each member's first method, and were converged in every semilocal one, while any hybrid's values are single points. A barrier for hopping is the highest saddle on the lowest route that was found from the adatom's lowest site to a copy of it, less that site's energy. On flat faces, mostly of metals, r²SCAN+rVV10's barriers have a median error of 26% against 87 measurements, which misses our mark of 20%."], "members": [{"member": "Ta(100)", "r²SCAN+rVV10": 0.95, "PBEsol": 0.895, "RPBE": 0.715}, {"member": "Ta(110)", "r²SCAN+rVV10": 0.14, "PBEsol": 0.137, "RPBE": 0.054}], "agreement": {"margin": 0.02, "all methods": {"on_each_member's_sign": {"agree": 2, "disagree": 0}, "on_each_pair's_order": {"agree": 1, "disagree": 0}}, "PBEsol against r²SCAN+rVV10": {"on_each_member's_sign": {"agree": 2, "disagree": 0}, "on_each_pair's_order": {"agree": 1, "disagree": 0}, "mean_difference": -0.029, "mean_absolute_difference_as_percent_of_the_mean_size": 5.3, "mean_absolute_difference_in_changes_between_members_as_percent_of_their_mean_size": 6.4}, "RPBE against r²SCAN+rVV10": {"on_each_member's_sign": {"agree": 2, "disagree": 0}, "on_each_pair's_order": {"agree": 1, "disagree": 0}, "mean_difference": -0.161, "mean_absolute_difference_as_percent_of_the_mean_size": 29.4, "mean_absolute_difference_in_changes_between_members_as_percent_of_their_mean_size": 18.4}}}, {"quantity": "adsorption energy, in eV", "methods_and_checks": ["Plane-wave PAW in the DFT code. Sites and paths were searched on a learned potential that was corrected to each member's first method, and were converged in every semilocal one, while any hybrid's values are single points. An adsorption energy is from the clean slab and the free atom, and is negative where the atom binds. Against 26 measured adsorption energies of metal atoms, nearly all on metals, r²SCAN+rVV10's median error is 26% (0.53 eV; always guessing the measured median gives 15%), and it binds too strongly in 21. That misses our mark of 10%."], "members": [{"member": "Ta(100)", "r²SCAN+rVV10": -3.503, "PBEsol": -3.452, "RPBE": -2.581}, {"member": "Ta(110)", "r²SCAN+rVV10": -3.226, "PBEsol": -3.138, "RPBE": -2.441}], "agreement": {"margin": 0.02, "all methods": {"on_each_member's_sign": {"agree": 2, "disagree": 0}, "on_each_pair's_order": {"agree": 1, "disagree": 0}}, "PBEsol against r²SCAN+rVV10": {"on_each_member's_sign": {"agree": 2, "disagree": 0}, "on_each_pair's_order": {"agree": 1, "disagree": 0}, "mean_difference": 0.0695, "mean_absolute_difference_as_percent_of_the_mean_size": 2.1, "mean_absolute_difference_in_changes_between_members_as_percent_of_their_mean_size": 13.4}, "RPBE against r²SCAN+rVV10": {"on_each_member's_sign": {"agree": 2, "disagree": 0}, "on_each_pair's_order": {"agree": 1, "disagree": 0}, "mean_difference": 0.854, "mean_absolute_difference_as_percent_of_the_mean_size": 25.4, "mean_absolute_difference_in_changes_between_members_as_percent_of_their_mean_size": 49.5}}}]}